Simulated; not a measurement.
{"formula": "Sr2YTaO6", "space_group": "P2_1/c", "property": "point defect", "of": {"defect": "Pr on Y's site"}, "method": {"name": "HSE06 supercell at one k-point, with the atoms held where r²SCAN left them after a search in PBEsol, and corrected for its size, with the 4f electrons of Pr held in the core, as many as Pr³⁺ has", "program": "VASP 6.6.1, with our DFT code for the band gap and the permittivities, and pydefect 0.10.1 for the correction", "known_error": "This sort of defect wasn't checked systematically, but donors' levels deeper than 0.1 eV were 0.3 eV from measured ones on average, and anion vacancies' 0.5 eV; any level at which the 4f shell of Pr gains or loses an electron is missing, and so is any charge that needs one."}, "notes": ["Charges from +2 to −2 were calculated, in a supercell of 80 atoms whose images lie 11.6 Å apart. There, at one mean-value k-point, away from Γ, VASP relaxed 16 defect structures with PBEsol, and then, with r²SCAN, the best at each charge that the defect held. A relaxation stops, often at its first step in the second functional, once it is predicted to gain under 4 meV more in the first or 8 meV in the second, and that gain is counted. One that runs out of steps may have up to 50 meV left. The size correction (after Kumagai and Oba) uses a static permittivity of 24 to 29 by axis.", "The 4f electrons of Pr are held in the core, so any band edge, level or trapping that they would bring is left out.", "An electron that might trap itself beside it wasn't sought. This Pr has no valence electron left to give once the defect's charge is 0, so at +2 the further holes are on the host's atoms. Only the nearest neighbours are listed, so longer bonds may be left out.", "In such a compound of Ta, HSE06's gap may be too wide as well as too narrow, and the levels' depths err with it.", "The remaining notes are on the crystal's structure and ground state.", "In a wide-gap oxide of Ti, V, Nb, Ta, Mo or W, the gap in r²SCAN is typically 0 to 15% below the measured edge of absorption, by our tests."], "caution": "Some of these results are doubtful; see the notes after them.", "structure": {"cell": {"a": 5.808, "b": 5.883, "c": 10.069, "beta": 125.03}, "sites": [["Sr", "4e", 0.258, 0.0362, 0.7497], ["Y", "2a", 0, 0, 0], ["Ta", "2d", 0.5, 0, 0.5], ["O", "4e", 0.1848, 0.0237, 0.2655], ["O", "4e", 0.2678, 0.6973, 0.041], ["O", "4e", 0.3502, 0.226, 0.0447]], "relaxed_in": "r²SCAN", "starting_structure": "a measured one from the Crystallography Open Database"}, "values": {"host_band_gap_eV": 5.47, "stable_charges": null, "transition_levels": [{"charges": "+2/0", "above_valence_band_eV": null, "below_conduction_band_eV": null}]}, "ground_state": {"method": "r²SCAN", "program": "our DFT code", "energy_above_hull_meV_per_atom": 0, "magnetic_order": "none"}, "notes_on_the_results": {"notes": ["VASP then ran HSE06 on three of the defect's structures and on the perfect cell, with the atoms held. Those are the states that were stable in r²SCAN or might become so, and the hybrid hasn't tested any other charge. The valence-band top is the perfect cell's highest level, moved by r²SCAN's step from its k-point to the true top, and the gap of 5.5 eV is HSE06's by our DFT code. These values leave out spin–orbit coupling, which narrows the ground state's gap by 0.05 eV.", "The study in r²SCAN has these doubts. A hole traps itself beside it by 0.80 eV, and in the perfect crystal by 0.72 eV, so the defect hardly binds it, and the energy and levels at a charge of +1 aren't counted. Whether a charge more positive than 0 is stable isn't known, since that turns on an energy that this method can't give. The hybrid ran only on its structures, so a level beside a charge of +1 isn't settled here either.", "As the Fermi level rises through the gap, the defect's charge seems to go from +2 to 0. (+2/0) isn't settled, and came out 0.61 eV above the valence-band top and 4.86 eV below the conduction-band bottom. It takes more than one electron at once (negative U), and there the charge +1 lies 0.10 eV higher. No negative state was found to be stable in the gap.", "Counting from the valence-band top, the study from r²SCAN's energies, in the same gap, has (+2/+1) unsettled at 0.21 eV; (+1/0) at 0.80 eV. That study's energy at a charge of +1 isn't plain r²SCAN's, whose self-interaction tends to spread a carrier. The trapped hole's energy is taken from its orbital, as calculated in the same structure without that carrier. Not all of that study's levels are settled.", "At a charge of 0, it has 6 O at 2.33 Å, where Y had 6 O at 2.24 Å. At a charge of +2, it has 6 O at 2.24 to 2.42 Å, where Y had 6 O at 2.24 Å, and one O atom has moved 1.3 Å off its site, and two O have formed a bond of 1.52 Å.", "At a charge of +2, HSE06 leaves a force of 1.2 eV/Å, net of any in the perfect cell, on an atom, so that state might gain up to some tenths of an eV by relaxing. With self-interaction taken out, the study in r²SCAN traps a hole 0.80 eV from the valence-band top, at a charge of +1. Methods can differ by half an eV or more on such a carrier, even on one structure."]}, "run_times": {"this_property": ["Our DFT code, r²SCAN single point (20 atoms, 36 k-points): 21 s on 4 vCPUs (Intel Xeon).", "Our DFT code, HSE06 single point with band energies (20 atoms, 24 k-points, bands at 4 k-points): 85 s on 16 vCPUs (AMD EPYC).", "Our DFT code, r²SCAN single point with band energies (20 atoms, 64 k-points, bands at 4 k-points): 37 s on 4 vCPUs (Intel Xeon).", "Our DFT code, r²SCAN DFPT Γ-point phonons, permittivity and Born charges with their ground state (20 atoms, 36 k-points, further k-points of its own for the field's response): 33 s on 16 vCPUs (AMD EPYC).", "pydefect, finite-size charge corrections, 17 runs: 2 to 3 s each on 4 vCPUs (AMD EPYC), summing to 35 s.", "Its runs, timed or not, include those on the perfect crystal, and the semilocal search for the defect's structures."]}}